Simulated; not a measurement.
{"formula": "TiAg2", "space_group": "P4/nmm", "property": "orbital make-up of the electronic states", "method": {"name": "r²SCAN, with Löwdin's projections of the states", "program": "our DFT code", "known_error": "In our tests on 61 crystals, our DFT code and VASP agreed within 0.05 eV on a centre and 1 point on a share nine times in ten, but another choice of orbitals often changes a share by 10 to 60% of itself, and typically moves a centre by 0.1 eV, or by 0.3 for an early metal's d and 0.7 for a metal's p."}, "notes": ["Our DFT code projects the states on free atoms' orbitals, made orthogonal by Löwdin's method, and our own script averages over energy, so counts and shares are approximate.", "A shell's centre is the mean energy of the middle 80% of its filled states, over all its element's atoms, and its marks are the means around their 10% and 90% points. Its count includes its share of the bonds, so a formally empty shell has one too.", "Energies are from the Fermi level, and states are counted down to −12 eV, or −17 for Ti 3d. A shell may have gaps between its marks, so its centre is a mean and needn't be a level. Weight in a distant band can pull a mark far out, and the centre too.", "Densities of states are of both spins, and are converged to about 5%, except beside narrow peaks and in dips. Those at the Fermi level are averaged over about 0.1 eV, so beside a steep edge they take in its tail."], "caution": "Some of these results are doubtful; see the notes after them.", "structure": {"origin_choice": 2, "cell": {"a": 2.87, "c": 12.526}, "sites": [["Ti", "2c", 0.25, 0.25, 0.0763], ["Ag", "2c", 0.25, 0.25, 0.4169], ["Ag", "2c", 0.25, 0.25, 0.7517]], "relaxed_in": "r²SCAN", "starting_structure": "a calculated one from the Alexandria database"}, "values": {"filled_shells": {"Ti 3d": {"electrons_per_atom": 2.9, "centre_eV": -1.27, "lower_mark_eV": -3.2, "upper_mark_eV": -0.4}, "Ag 4d": {"electrons_per_atom": 9.8, "centre_eV": -4.86, "lower_mark_eV": -6.1, "upper_mark_eV": -3.5}}, "states_at_the_fermi_level_per_eV_per_atom": 0.53, "mean_states_per_eV_per_atom_in_ranges_from_the_fermi_level": {"−1.5 to 0 eV": 0.65, "−0.3 to 0 eV": 0.51, "0 to 0.3 eV": 0.48, "0 to 1.5 eV": 0.79}, "shares_at_the_fermi_level_percent": {"Ti 3d": 51, "Ag 4d": 6, "the rest": 43}, "states_at_the_fermi_level_per_eV_per_atom_of_its_element": {"Ti 3d": 0.81, "Ag 4d": 0.046}}, "ground_state": {"method": "r²SCAN", "program": "our DFT code", "energy_above_hull_meV_per_atom": 11, "magnetic_order": "none"}, "notes_on_the_results": {"notes": ["Within 1.5 eV of the Fermi level the density of states, per eV and atom and averaged over about 0.1 eV, is highest (1.49) at +1.35 eV. Within 1.5 eV of the Fermi level it is lowest (0.39) at −0.35 eV.", "The rest of the states lies in shells that aren't named, such as most elements' outer s, or in no orbital, as between the atoms. At the Fermi level it is so large that the named shells are a poor description. Most metals' empty p shells aren't projected on, so their neighbours' counts and shares take in part of that weight.", "The remaining notes are on the crystal's structure and ground state.", "Learned potentials relaxed some other structures of this formula and put them higher, and DFT didn't calculate them, so one may still be lower."]}, "run_times": {"this_property": ["Our DFT code, r²SCAN single point with density of states (6 atoms, 432 k-points, 3,174-point k-mesh for the density of states): 35 s on 4 vCPUs (AMD EPYC)."]}}